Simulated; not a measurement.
{"formula": "Tl2ZrSe3", "space_group": "P2_1/m", "property": "relaxed structure and formation energy", "method": {"name": "r²SCAN+rVV10", "program": "our DFT code", "known_error": "On compounds with a large volume per atom in our tests, it missed measured formation enthalpies by 0.06 eV per atom and volumes by 1.7% on average. Its competing phases and elements may have used one too. Put on one zero, their energies agreed within 0.13 meV per atom in nine of ten, but about one magnetic run in fifty ended in another state."}, "notes": ["A learned potential took the relaxation's first steps, and DFT finished it. No distortion of lower symmetry was looked for, except any that an order of spins or orbitals brings, so the crystal may be unstable against one.", "The values with spin–orbit coupling rest on a further run, with no atom moved. All the others leave it out. In our tests on six compounds, our DFT code and VASP differed by 0.01 eV per atom on average in the coupling's effect on the formation energy.", "The hull is built from a list of measured and predicted phases of these elements, in the same method. Most of those were relaxed by a learned potential and then loosely by DFT, which in a few left the potential's cell as it was.", "In our tests the cohesive energies of 22 transition metals missed by 0.4 eV per atom on average, and a compound carries its elements' errors in proportion.", "Without spin–orbit coupling, which lowers free atoms of Tl, Pb, Bi and Po, the cohesive energy is too high.", "A label such as Tl1 counts that element's sites, in the structure's order.", "The formation energy is relative to hcp Tl, ω-Zr (lower in r²SCAN+rVV10 than its usual form) and trigonal Se.", "Our list of phases has no other structure of this formula, so none was compared.", "Without spin–orbit coupling, a narrow gap in r²SCAN+rVV10 of a compound of Sb, Te, Hg or Tl can be too wide as well as too narrow."], "caution": "Some of these results are doubtful; see the notes after them.", "values": {"formation_energy_eV_per_atom": -1.051, "energy_above_hull_meV_per_atom": 0, "cohesive_energy_eV_per_atom": 4.18, "band_gap_eV": 0.56, "gap_is_direct": false, "least_direct_gap_eV": 0.59, "density_g_per_cm3": 7.3, "volume_Å3_per_atom": 27.93, "magnetic_order": "none", "formation_energy_with_spin_orbit_eV_per_atom": -1.006, "band_gap_with_spin_orbit_eV": 0.53, "least_direct_gap_with_spin_orbit_eV": 0.56, "dimensions_of_bonding": 3, "is_polar": false, "nearest_neighbours_Å": {"Zr–Se": 2.59, "Tl–Se": 3.08}, "neighbours": {"Tl1": "6 Se at 3.09 to 3.43 Å", "Tl2": "6 Se at 3.08 to 3.47 Å", "Zr": "6 Se at 2.59 to 2.83 Å [ZrSe₆ octahedron, angles 83 to 96°]", "Se1": "1 Zr at 2.59 Å and 5 Tl (2 at 3.08, 2 at 3.09 and 1 at 3.45 Å)", "Se2": "2 Zr at 2.69 Å (93° apart) and 4 Tl (1 at 3.11, 1 at 3.26 and 2 at 3.47 Å)", "Se3": "3 Zr (2 at 2.74 and 1 at 2.83 Å) and 3 Tl (1 at 3.21 and 2 at 3.43 Å)"}, "shortest_distances_of_other_pairs_Å": {"Tl–Tl": 3.91, "Zr–Zr": 3.91}, "lowest_mixture_of_other_formulas": [{"formula": "Tl4ZrSe4", "space_group": "P-1", "share_of_atoms": 0.75, "formation_energy_eV_per_atom": -0.856, "structure_is_from": "the Materials Project"}, {"formula": "ZrSe2", "space_group": "P-3m1", "share_of_atoms": 0.25, "formation_energy_eV_per_atom": -1.57, "structure_is_from": "the Materials Project"}], "energy_above_that_mixture_meV_per_atom": -17}, "structure": {"cell": {"a": 8.101, "b": 3.915, "c": 10.643, "beta": 96.83}, "sites": [["Tl", "2e", 0.0659, 0.25, 0.1581], ["Tl", "2e", 0.7487, 0.25, 0.5036], ["Zr", "2e", 0.4085, 0.25, 0.8335], ["Se", "2e", 0.1279, 0.25, 0.6887], ["Se", "2e", 0.4504, 0.25, 0.2912], ["Se", "2e", 0.6946, 0.25, 0.0134]], "relaxed_in": "r²SCAN+rVV10", "before_relaxation": {"source": "a calculated one from the Materials Cloud three-dimensional crystals database, as copied in the data set Massive Atomic Diversity", "space_group": "P2_1/m", "cell": {"a": 7.976, "b": 3.874, "c": 10.592, "beta": 96.49}, "sites": [["Tl", "2e", 0.067, 0.25, 0.1568], ["Tl", "2e", 0.7455, 0.25, 0.5001], ["Zr", "2e", 0.4092, 0.25, 0.8347], ["Se", "2e", 0.126, 0.25, 0.6896], ["Se", "2e", 0.4458, 0.25, 0.2908], ["Se", "2e", 0.6973, 0.25, 0.0126]]}}, "notes_on_the_results": {"notes": ["With a gap as narrow as this crystal's, r²SCAN+rVV10 can put the wrong valley lowest, as it does in Ge.", "Through its 6 Se, Tl1 shares edges with 7 Tl and 5 Zr, and corners with 3 Tl (Tl–Se–Tl 159 to 168°) and 3 Zr. Through its 6 Se, Tl2 shares edges with 9 Tl and 3 Zr, and corners with 3 Tl (Tl–Se–Tl 159 to 168°) and 3 Zr. Through its 6 Se, Zr shares edges with 8 Tl and 4 Zr, and corners with 6 Tl.", "The relaxed crystal is itself among the listed phases, one built by analogy with a form of Tl₂HfSe₃.", "No moments survive from a start with parallel spins.", "The band gap is indirect, from the zone-boundary point k = (0.5, 0, −0.5) to a point near k = (0.25, 0, 0.32). At their nearest, the two edges' k-points lie 0.23 Å⁻¹ apart. The least direct gap lies at the zone-boundary point k = (0.5, 0, −0.5). Here k is in the reciprocal axes of the conventional cell.", "Spin–orbit coupling changes the gap by at most a third, and on average narrows the direct gaps by under a third of the least one, so the bands are taken not to be inverted by it."]}, "run_times": {"relaxation_and_ground_state": ["Our DFT code, r²SCAN+rVV10 single point, 2 runs (12 atoms): 13 s (40 k-points) and 19 s (30 k-points, spin-polarised) on 4 vCPUs (AMD EPYC).", "Our DFT code, r²SCAN+rVV10 relaxation, 2 runs (12 atoms): 11 s (120 k-points, 2 steps) and 12 s (30 k-points, 9 steps) on 16 vCPUs (AMD EPYC).", "Our DFT code, r²SCAN+rVV10 single point with band energies, 3 runs (12 atoms, 72 k-points): from 6 s (bands at 11 k-points) to 18 s (bands at 137 k-points) on 16 vCPUs (AMD EPYC), summing to 35 s.", "Our DFT code, r²SCAN+rVV10+SOC single point with band energies, 2 runs (12 atoms, 40 k-points): 15 s (bands at 14 k-points) and 16 s (with a search for the band edges over many further k-points) on 16 vCPUs (AMD EPYC).", "Together these used 26 vCPU-minutes."]}}